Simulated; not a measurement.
{"formula": "Co3Ga", "space_group": "Immm", "property": "electric field gradients and quadrupole couplings", "method": {"name": "r²SCAN", "program": "dft", "known_error": "In our tests on 74 crystals, none a known magnet or with a U, 83 quadrupole couplings lay typically 10% from the measured ones, but small ones can be far off, and in four salts with nearly degenerate d orbitals Fe's Mössbauer splittings were mostly 1.6 to 3 times too large."}, "notes": ["The gradients are for atoms at rest. Vzz is the tensor's principal value of largest size. A coupling is the size of eQVzz/h, for the isotope's tabulated quadrupole moment Q (Stone, IAEA, INDC(NDS)-0833, 2021). A site's number counts its element's sites in the structure's order.", "The gradients are those of the magnetic state, whose order, uneven filling of the orbitals or slight distortion can give a site a gradient or an asymmetry that the structure's symmetry forbids. Where it makes a site's atoms differ, the largest is given. An NQR line leaves out the hyperfine field of that order, which would split it.", "The remaining notes are on the crystal's structure and ground state.", "r²SCAN puts the magnetic metals Cr, Fe and Co too low in energy beside many of their compounds, so one that has been made can seem unstable, most of all where that element is among its competing phases.", "r²SCAN can give a metal moments that are too large, or that the real one lacks, and can choose the wrong order."], "caution": "Some of these results are doubtful; see the notes after them.", "values": {"sites": {"Co1": {"Vzz_1e21_V_per_m2": -3.84, "asymmetry": 0.18, "isotope": "59Co", "quadrupole_coupling_size_MHz": 39.0, "highest_NQR_line_MHz": 8.33}, "Co2": {"Vzz_1e21_V_per_m2": -0.33, "asymmetry": 0.92, "isotope": "59Co", "quadrupole_coupling_size_MHz": 3.36, "highest_NQR_line_MHz": 0.654}, "Ga": {"Vzz_1e21_V_per_m2": 2.56, "asymmetry": 0.96, "Vzz_axis": "along a", "isotope": "69Ga", "quadrupole_coupling_size_MHz": 10.6, "highest_NQR_line_MHz": 6.04}}}, "structure": {"cell": {"a": 2.897, "b": 3.969, "c": 8.017}, "sites": [["Co", "2a", 0, 0, 0], ["Co", "4j", 0.5, 0, 0.2442], ["Ga", "2c", 0.5, 0.5, 0]], "relaxed_in": "r²SCAN", "starting_structure": "a calculated one from the Alexandria database"}, "ground_state": {"method": "r²SCAN", "program": "dft", "energy_above_hull_meV_per_atom": 9, "magnetic_order": "ferromagnetic"}, "notes_on_the_results": {"notes": ["By Löwdin's projections, Ga's p orbital along the axis of Vzz holds 0.83 electrons, and the two across it 1.01 each on average. These counts move charge from anions to cations, so they compare only between sites with like neighbours, and to about 0.03 electron. In our tests an imbalance of under 0.2 electron followed the gradient poorly.", "At Co1 and Co2, a coarser mesh of k-points may change the gradient by up to a quarter, or by 0.04 × 10²¹ V/m² where it is small.", "Where the asymmetry is near 1, Vzz's sign and axis say little.", "The remaining notes are on the crystal's structure and ground state.", "The crystal's relaxation began in space group Imm2 with 4 atoms in the primitive cell, and ended within 0.03 Å of the higher symmetry of space group Immm."]}, "run_times": {"this_property": ["r²SCAN single point with electric field gradients, 2 runs (4 atoms, spin-polarised): 28 s (9,000 k-points) and 62 s (21,952 k-points) on 16 vCPUs (AMD EPYC).", "r²SCAN single point (4 atoms, 5,184 k-points, spin-polarised): 24 s on 16 vCPUs (AMD EPYC).", "Together these used 30 vCPU-minutes."]}}